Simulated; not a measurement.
{"formula": "NbSiP", "space_group": "P4/nmm", "property": "surface energy and work function", "of": {"face": "(1 0 1)", "termination": "P, with Si at 0.34 Å beneath it as cut"}, "method": {"name": "r²SCAN on a slab", "program": "dft", "known_error": "In our r²SCAN tests, work functions were 0.2 eV too low on average and up to 0.7 (37 faces of 16 crystals), and five elements' mean surface energies within 21% of measurement; compounds' are untested."}, "notes": ["The surface stress is rough: in our test on one face of a metal, it went from 0.8 to 1.9 N/m with the mesh and the thickness.", "The cut breaks 13.8 Nb–P (2.62 Å), 6.9 Nb–Nb (3.43 Å), 6.9 Nb–Si (2.67 Å) and 6.9 Si–Si (2.42 Å) bonds per nm², for the two new faces together.", "The slab is bare and stoichiometric. A learned potential (PET-OMat) chose its cut and starting positions, from which r²SCAN relaxed it. A reconstruction may have been missed, and no other thickness was tried."], "structure": {"origin_choice": 2, "cell": {"a": 3.429, "c": 7.753}, "sites": [["Nb", "2c", 0.25, 0.25, 0.2641], ["Si", "2a", 0.75, 0.25, 0], ["P", "2c", 0.25, 0.25, 0.6079]], "relaxed_in": "r²SCAN", "starting_structure": "a calculated one from the Alexandria database", "slab": {"atoms": 30, "thickness_A": 15.7, "surface_cell": {"a": 3.43, "b": 8.48, "gamma": 90.0}}}, "values": {"surface_energy_J_per_m2": 1.99, "work_function_eV": 5.09, "tensile_surface_stress_averaged_over_directions_N_per_m": 1.6, "outer_atoms_move_out_from_slab_middle_A": {"P": -0.25}}, "ground_state": {"method": "r²SCAN", "program": "dft", "energy_above_hull_meV_per_atom": 16, "magnetic_order": "none"}, "run_times": {"this_property": ["The learned potential PET-OMat, first guess at the structure, which DFT may not use (6 atoms): 7 s on 4 vCPUs (AMD EPYC).", "The learned potential PET-OMat, screening and relaxations of candidate slabs, 3 runs (at most 112 atoms): from 30 s (1 face) to 92 s (12 faces) on 16 vCPUs (Intel Xeon), summing to 2.6 min.", "r²SCAN relaxation in a fixed cell, 4 runs (cell with vacuum, 5 steps): from 9 s (12 atoms, 121 k-points) to 82 s (60 atoms, 33 k-points) on 16 vCPUs (Intel Xeon), summing to 2.9 min.", "r²SCAN single point, 4 runs: from 21 s (6 atoms, 2,304 k-points) to 49 s (6 atoms, 2,352 k-points) on 4 vCPUs (Intel Xeon), summing to 2.2 min.", "r²SCAN single point, 4 runs: from 21 s (12 atoms, 1,216 k-points) to 1.8 min (60 atoms, 64 k-points, cell with vacuum) on 16 vCPUs (Intel Xeon), summing to 3.3 min.", "Together these used 2.5 vCPU-hours.", "These runs were for 4 cuts of its faces together."]}}